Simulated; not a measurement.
{"material": "amorphous Al₇₇Ti₂₃ oxide", "family": "amorphous high-κ oxides", "design": {"base": "Al", "second": "Ti", "second_percent": 23, "third": null, "third_percent": 0, "fourth": null, "fourth_percent": 0, "nitrogen": 0}, "nominal_atomic_percent": {"Al": 29.45, "O": 61.76, "Ti": 8.8}, "method": "One cell of this glass, which learned potentials quenched from the melt and DFT then relaxed. One cell's values scatter about the glass's. Springs kept the hot anions from pairing. So fast a quench leaves more disorder than a real glass has, and the composition may really crystallise or unmix. VASP then calculated the cells in r²SCAN+rVV10 at one k-point, without spin. A cell counts as relaxed if no force is over 0.15 eV/Å. A learned potential proposes how the ions follow a strain or a field, and directions in which it slides are pinned. That can leave one cell's modulus a fifth too high. The moduli are Voigt's averages, an upper bound. Neighbours are counted within 1.32 times the cation's usual distance to its three nearest anions, and their means are over the cations. The mean bond length averages each kind of bond's median. The formation energy is from the elements' crystals and molecules, whose runs had their own cutoff and k-meshes, with no correction. The electrons' responses are plain r²SCAN's. The spectrum is of independent electrons on a finer mesh, with the empty bands raised by HSE06's shift. Tauc's line is fitted where α is 30,000 to 200,000 per cm, and no gap is given where it ends well below the cells' lowest transitions. The index is at 633 nm, from ε∞ in a finite field, with that spectrum's dispersion.", "check_against_measurements": {"summary": "Against measurements on dense films and bulk glasses of oxides and oxynitrides, this method's mean error, and its root-mean-square error in a change, were: density 1% low and 5% (45 cases); Young's modulus 18% low and 21% (29 cases); index 1% high and 3% (34 cases); dielectric constant κ 3% low and 37% (76 cases); Tauc gap 13% low and 23% (31 cases, and 1 with no value). Over amorphous materials of all sorts, they were 1% high and 2% for 50 bond lengths, and 1% high and 13% for 53 coordination numbers. No formation energy or thermal conductivity was compared.", "properties": {"density": {"bar": "met", "least_change_taken_as_resolved": "12%"}, "Young's modulus": {"bar": "missed, with an error in a change of 21% (23% among films), against a bar of 11% and 64% for predicting no change", "least_change_taken_as_resolved": "26%"}, "refractive index": {"bar": "missed, with an error in a change of 4.1% among films, against a bar of 3.5% and 19% for predicting no change", "least_change_taken_as_resolved": "7%"}, "dielectric constant κ": {"bar": "missed, with an error in a change of 37% (45% among films), against a bar of 15% and 90% for predicting no change", "least_change_taken_as_resolved": "57%"}, "Tauc gap": {"bar": "missed, with an error in a change of 23%, against a bar of 9% and 39% for predicting no change", "least_change_taken_as_resolved": "26%"}, "mean bond length": {"bar": "missed, with an error in a change of 2.7% among films, against a bar of 2% and 22% for predicting no change", "least_change_taken_as_resolved": "4%"}, "mean coordination number": {"bar": "missed, with an error in a change of 13% (15% among films), against a bar of 10% and 69% for predicting no change", "least_change_taken_as_resolved": "17%"}}}, "atoms_in_the_cell": {"Al": 30, "O": 63, "Ti": 9}, "density_g_per_cm3": 3.336, "youngs_modulus_gpa": 138.877, "mean_coordination": 4.846, "mean_bond_length_angstrom": 1.849, "formation_energy_ev_per_atom": -3.198, "bulk_modulus_gpa": 105.908, "shear_modulus_gpa": 54.188, "failures": [], "structure_from_the_learned_potential": {"cubic_cell_side_angstrom": 10.376, "positions_angstrom": {"Al": [[4.891, 9.865, 7.247], [2.47, 2.809, 3.69], [10.317, 6.495, 0.745], [6.134, 1.57, 10.176], [2.882, 0.787, 6.118], [8.643, 10.134, 10.171], [1.126, 0.602, 3.155], [4.05, 0.716, 1.66], [6.812, 8.433, 8.908], [10.352, 2.05, 0.497], [0.303, 9.009, 5.451], [2.248, 4.104, 0.891], [7.712, 4.31, 5.081], [9.483, 2.963, 3.534], [6.422, 9.558, 1.624], [9.374, 8.815, 2.629], [8.247, 2.382, 8.277], [4.327, 4.331, 9.163], [7.489, 6.801, 1.917], [10.312, 4.089, 6.725], [3.072, 3.675, 6.732], [2.559, 9.005, 3.971], [7.917, 7.596, 4.957], [4.483, 4.819, 2.268], [2.738, 7.721, 6.383], [3.895, 9.203, 9.993], [4.775, 7.437, 2.992], [5.139, 5.716, 5.499], [0.34, 0.869, 7.906], [3.14, 1.48, 9.296]], "O": [[1.369, 7.519, 7.532], [9.643, 3.205, 1.659], [1.867, 0.068, 4.822], [9.956, 2.531, 7.652], [2.378, 8.2, 10.056], [9.471, 3.963, 5.123], [4.998, 7.939, 9.328], [3.664, 2.967, 8.318], [9.429, 5.451, 7.52], [6.381, 9.139, 7.394], [1.589, 4.503, 6.783], [1.619, 7.904, 4.982], [8.858, 5.806, 1.296], [4.641, 9.434, 1.198], [5.879, 5.162, 9.13], [6.971, 7.469, 0.245], [0.244, 0.637, 1.535], [1.885, 9.416, 2.441], [6.496, 2.937, 4.988], [3.286, 5.711, 8.82], [10.026, 9.765, 3.95], [7.672, 1.362, 6.752], [3.998, 4.351, 0.508], [7.875, 3.938, 3.208], [2.054, 1.132, 7.715], [1.376, 5.562, 0.463], [8.914, 1.507, 9.788], [7.493, 9.338, 4.931], [8.601, 8.89, 8.905], [6.373, 8.019, 2.624], [0.036, 8.121, 1.371], [2.869, 2.516, 5.397], [4.171, 8.633, 3.998], [4.193, 6.649, 1.504], [6.757, 10.262, 10.187], [7.5, 3.904, 6.983], [8.396, 1.536, 3.924], [0.733, 2.298, 3.692], [1.575, 2.695, 0.013], [2.673, 0.235, 0.239], [4.111, 6.751, 6.338], [6.961, 2.541, 1.118], [2.876, 1.363, 2.777], [6.431, 2.335, 8.628], [4.272, 0.079, 8.79], [0.288, 10.25, 9.465], [2.642, 4.212, 2.636], [4.763, 1.081, 6.363], [8.269, 9.626, 1.539], [7.0, 6.006, 5.281], [3.34, 9.386, 6.564], [4.478, 1.794, 0.279], [10.056, 10.326, 6.519], [5.026, 3.235, 2.912], [5.809, 0.67, 2.55], [8.337, 4.02, 9.628], [4.801, 4.179, 6.421], [9.39, 7.811, 6.005], [10.283, 6.901, 9.424], [8.624, 7.358, 3.328], [4.763, 5.811, 3.778], [7.562, 6.928, 8.061], [6.394, 5.349, 1.542]], "Ti": [[9.409, 7.406, 7.884], [5.359, 6.5, 0.062], [5.918, 2.474, 6.667], [7.994, 4.087, 1.182], [1.209, 9.557, 0.599], [6.483, 2.316, 3.079], [7.669, 5.112, 8.321], [8.439, 0.377, 5.363], [1.854, 6.693, 9.127]]}}, "structure_relaxed_by_dft": {"cubic_cell_side_angstrom": 10.382, "positions_angstrom": {"Al": [[4.889, 9.872, 7.245], [2.465, 2.81, 3.694], [10.331, 6.502, 0.751], [6.136, 1.574, 10.185], [2.873, 0.786, 6.123], [8.644, 10.139, 10.182], [1.127, 0.605, 3.158], [4.044, 0.72, 1.653], [6.817, 8.438, 8.909], [10.356, 2.057, 0.504], [0.303, 9.012, 5.464], [2.243, 4.107, 0.895], [7.715, 4.311, 5.085], [9.49, 2.97, 3.533], [6.422, 9.569, 1.627], [9.38, 8.821, 2.636], [8.257, 2.399, 8.296], [4.324, 4.335, 9.175], [7.503, 6.812, 1.913], [10.322, 4.09, 6.727], [3.08, 3.666, 6.733], [2.568, 9.017, 3.978], [7.922, 7.598, 4.965], [4.469, 4.825, 2.276], [2.735, 7.723, 6.398], [3.897, 9.201, 9.996], [4.78, 7.446, 2.997], [5.137, 5.72, 5.511], [0.333, 0.871, 7.918], [3.145, 1.477, 9.293]], "O": [[1.367, 7.538, 7.55], [9.645, 3.21, 1.661], [1.866, 0.072, 4.821], [9.959, 2.537, 7.653], [2.383, 8.206, 10.062], [9.472, 3.955, 5.13], [5.013, 7.938, 9.348], [3.658, 2.973, 8.33], [9.424, 5.452, 7.514], [6.378, 9.138, 7.389], [1.595, 4.5, 6.788], [1.627, 7.916, 4.993], [8.861, 5.811, 1.277], [4.645, 9.444, 1.194], [5.878, 5.165, 9.138], [6.985, 7.47, 0.236], [0.245, 0.638, 1.537], [1.886, 9.423, 2.446], [6.509, 2.931, 4.981], [3.276, 5.71, 8.828], [10.031, 9.77, 3.959], [7.684, 1.365, 6.748], [3.995, 4.358, 0.515], [7.878, 3.944, 3.207], [2.05, 1.135, 7.727], [1.384, 5.571, 0.468], [8.934, 1.505, 9.793], [7.506, 9.345, 4.922], [8.608, 8.9, 8.913], [6.374, 8.023, 2.61], [0.038, 8.125, 1.379], [2.868, 2.508, 5.399], [4.184, 8.649, 4.0], [4.203, 6.648, 1.507], [6.761, 10.273, 10.202], [7.503, 3.9, 6.984], [8.405, 1.535, 3.909], [0.73, 2.298, 3.693], [1.57, 2.701, 0.017], [2.675, 0.237, 0.238], [4.111, 6.755, 6.353], [6.966, 2.542, 1.111], [2.873, 1.373, 2.769], [6.441, 2.323, 8.63], [4.272, 0.07, 8.792], [0.297, 10.242, 9.476], [2.64, 4.216, 2.641], [4.768, 1.087, 6.372], [8.274, 9.63, 1.545], [7.001, 6.011, 5.293], [3.335, 9.393, 6.568], [4.478, 1.796, 0.272], [10.066, 10.336, 6.526], [5.026, 3.242, 2.905], [5.81, 0.68, 2.542], [8.331, 4.008, 9.624], [4.802, 4.173, 6.414], [9.396, 7.811, 6.008], [10.288, 6.904, 9.434], [8.626, 7.359, 3.328], [4.766, 5.821, 3.785], [7.578, 6.934, 8.074], [6.408, 5.349, 1.547]], "Ti": [[9.418, 7.411, 7.895], [5.372, 6.497, 0.068], [5.954, 2.456, 6.669], [7.989, 4.096, 1.186], [1.214, 9.563, 0.603], [6.48, 2.322, 3.078], [7.677, 5.119, 8.319], [8.456, 0.379, 5.348], [1.85, 6.696, 9.139]]}}, "run_times": ["melt and quench on the learned potential PET-MAD-S 1.6 (with VASP's single points, to correct its pressure), 6 runs (102 atoms): 6,067 to 7,527 s each on 4 vCPUs (AMD EPYC).", "r²SCAN+rVV10 relaxation in VASP, 6 runs (102 atoms): 240 to 584 s each on 16 vCPUs (AMD EPYC, Intel Xeon).", "r²SCAN response to a field in VASP, 4 runs (102 atoms): 639 to 1,443 s each on 16 vCPUs (AMD EPYC, Intel Xeon).", "r²SCAN+rVV10 force constants in VASP, 4 runs (102 atoms): 513 to 810 s each on 16 vCPUs (AMD EPYC).", "r²SCAN+rVV10 elastic constants in VASP, 6 runs (102 atoms): 678 to 1,417 s each on 16 vCPUs (AMD EPYC).", "HSE06 levels in VASP, 4 runs (102 atoms): 113 to 257 s each on 16 vCPUs (AMD EPYC).", "r²SCAN optical spectrum in VASP, 4 runs (102 atoms): 263 to 619 s each on 16 vCPUs (AMD EPYC, Intel Xeon)."]}